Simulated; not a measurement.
{"formula": "Ca4InGa", "space_group": "C2/c", "property": "orbital make-up of the electronic states", "method": {"name": "r²SCAN, with Löwdin's projections of the states", "program": "our DFT code", "known_error": "In our tests on 61 crystals, our DFT code and VASP agreed within 0.05 eV on a centre and 1 point on a share nine times in ten, but another choice of orbitals often changes a share by 10 to 60% of itself, and typically moves a centre by 0.1 eV, or by 0.3 for an early metal's d and 0.7 for a metal's p."}, "notes": ["Our DFT code projects the states on free atoms' orbitals, made orthogonal by Löwdin's method, and our own script averages over energy, so counts and shares are approximate.", "A shell's centre is the mean energy of the middle 80% of its filled states, over all its element's atoms, and its marks are the means around their 10% and 90% points. Its count includes its share of the bonds, so a formally empty shell has one too.", "Energies are from the Fermi level, and states are counted down to −17 eV. A shell may have gaps between its marks, so its centre is a mean and needn't be a level. Weight in a distant band can pull a mark far out, and the centre too.", "Densities of states are of both spins, and are converged to about 5%, except beside narrow peaks and in dips. Those at the Fermi level are averaged over about 0.1 eV, so beside a steep edge they take in its tail.", "The rest of the states lies in shells that aren't named, such as most elements' outer s, or in no orbital, as between the atoms. Most metals' empty p shells aren't projected on, so their neighbours' counts and shares take in part of that weight.", "The empty d shell of Ca is projected on for the shares, and not for the counts.", "The d shell of Ca is wide enough to take in part of the neighbours' states, so its weight at the Fermi level can be too high.", "These states are calculated without spin–orbit coupling, which would split In 5p."], "caution": "The crystal's structure or ground state is in some doubt; see the notes after the results.", "values": {"filled_shells": {"In 5s": {"electrons_per_atom": 1.6, "centre_eV": -5.13, "lower_mark_eV": -5.6, "upper_mark_eV": -3.0}, "In 5p": {"electrons_per_atom": 3.8, "centre_eV": -0.98, "lower_mark_eV": -2.3, "upper_mark_eV": -0.2}, "Ga 4s": {"electrons_per_atom": 1.6, "centre_eV": -5.71, "lower_mark_eV": -7.2, "upper_mark_eV": -2.7}, "Ga 4p": {"electrons_per_atom": 3.2, "centre_eV": -1.26, "lower_mark_eV": -3.8, "upper_mark_eV": -0.2}}, "states_at_the_fermi_level_per_eV_per_atom": 0.5, "mean_states_per_eV_per_atom_in_ranges_from_the_fermi_level": {"−1.5 to 0 eV": 0.73, "−0.3 to 0 eV": 0.85, "0 to 0.3 eV": 0.39, "0 to 1.5 eV": 0.72}, "shares_at_the_fermi_level_percent": {"Ca 3d": 41, "Ga 4p": 29, "In 5p": 21, "Ga 4s": 1, "the rest": 7}, "states_at_the_fermi_level_per_eV_per_atom_of_its_element": {"Ca 3d": 0.31, "In 5s": 0.008, "In 5p": 0.63, "Ga 4s": 0.04, "Ga 4p": 0.88}}, "structure": {"cell": {"a": 9.4, "b": 14.309, "c": 6.044, "beta": 110.21}, "sites": [["Ca", "8f", 0.1187, 0.1743, 0.0636], ["Ca", "8f", 0.1999, 0.4287, 0.345], ["In", "4e", 0, 0.6338, 0.25], ["Ga", "4e", 0, 0.0028, 0.25]], "relaxed_in": "r²SCAN", "starting_structure": "a calculated one from the Alexandria database"}, "ground_state": {"method": "r²SCAN", "program": "our DFT code", "energy_above_hull_meV_per_atom": 58, "magnetic_order": "ferromagnetic", "kind_of_order_is_decided_in_this_method": false}, "notes_on_the_results": {"notes": ["Within 1.5 eV of the Fermi level the density of states, per eV and atom and averaged over about 0.1 eV, is highest (1.20) at the upper end of that range. Within 1.5 eV of the Fermi level it is lowest (0.36) at +0.35 eV.", "The remaining notes are on the crystal's structure and ground state.", "The magnetic order is undecided, since the lowest states are too close to rank with confidence. DFT often gives a metal weak moments that the real one lacks, so this one's may not be real."]}, "run_times": {"this_property": ["Our DFT code, r²SCAN single point with density of states, 4 runs (12 atoms, 972-point k-mesh for the density of states, spin-polarised): from 2.6 min (150 k-points) to 4.7 min (490 k-points) on 16 vCPUs (AMD EPYC), summing to 14 min.", "Of these, the runs added for the analysis of the shells (methods run: r²SCAN) used 1.9 vCPU-hours.", "Of these, the runs added for the analysis of the Fermi level (methods run: r²SCAN) used 1.7 vCPU-hours.", "A calculation may also rest on runs that weren't added for it."]}}